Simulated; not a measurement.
{"material": "amorphous Sc₀.₇La₀.₃O₁.₅ on monolayer WS₂", "family": "amorphous insulators on monolayer channels", "design": {"channel": "WS2", "host": "Sc", "guest": "La", "share": 0.3, "nitrogen": 0}, "what": "one cell of amorphous Sc₀.₇La₀.₃O₁.₅", "formula": "La12Sc28O60", "method": "Quenched from the melt with the learned potential PET-MAD, which also gave the vibrations, and relaxed with its cell in r²SCAN (our DFT code). The gap with vibrations is from one snapshot, so its difference from the gap at rest is noisy. A gap is at Γ. It passes over one filled level for every 20 anions, and up to as many empty ones that are spread over fewer than ten atoms. The optical permittivity is from r²SCAN in VASP.", "check_against_measurements": {"summary": "This method failed its check, against 20 barriers for holes by photoemission on MoS₂ and WS₂ of one or more layers. A change of insulator was 1.31 eV off (root mean square), where 0.5 was allowed and predicting no change gives 1.28. The values were 1.0 eV off, and the worst, one each of TiO₂ and ZnO, 2.5 eV. Three changes of channel on silica were 0.95 eV off, against 0.57. Six conduction edges by internal photoemission were from 0.4 eV too low to 1.4 eV too high. These figures are from before hydrogen was tethered to the anions in the melt. The channel's gap, which the barrier for electrons subtracts, is unchecked, as are the density, the permittivity and the bonds.", "properties": {}}, "caveats": ["By our own rule, a cell is partly crystallised if its cations' strongest Bragg peak is over half a perfect crystal's. Glassy ones have 0.15 to 0.4 of it, and some lie between.", "The hybrid's gaps of these glasses can miss those of real films by about 2 eV either way. Silica's is 9.9 eV against a measured 8.9 (Afanas'ev and Stesmans, 2000)."], "quench_ps": 14.1, "partly_crystallised": false, "gap_ev": {"r2scan": 4.107, "hse06": 5.154, "dielectric_dependent_pbe0": 5.802, "dielectric_dependent_pbe0_with_vibrations": 5.716}, "cations": {"La": {"anions_around": 6.917, "median_bond_angstrom": 2.471}, "Sc": {"anions_around": 5.5, "median_bond_angstrom": 2.089}}, "largest_force_left_ev_angstrom": 0.019, "structure_from_learned_potential": {"lattice_angstrom": [[11.269, 0.0, 0.0], [0.0, 11.269, 0.0], [0.0, 0.0, 11.269]], "sites_fractional": [["La", 0.6278, 0.3061, 0.5107], ["O", 0.0015, 0.9706, 0.9132], ["O", 0.539, 0.5661, 0.8702], ["Sc", 0.9445, 0.4705, 0.5227], ["La", 0.7634, 0.5131, 0.7812], ["Sc", 0.5384, 0.7317, 0.8206], ["Sc", 0.953, 0.619, 0.9985], ["Sc", 0.0735, 0.5982, 0.7394], ["O", 0.9466, 0.7903, 0.0702], ["O", 0.6647, 0.7459, 0.4377], ["O", 0.3738, 0.8334, 0.4941], ["Sc", 0.6167, 0.5675, 0.0423], ["O", 0.9329, 0.3047, 0.6284], ["Sc", 0.6456, 0.0134, 0.7253], ["O", 0.226, 0.4291, 0.037], ["Sc", 0.3629, 0.2034, 0.7266], ["Sc", 0.2496, 0.0739, 0.1382], ["O", 0.3833, 0.1949, 0.1925], ["La", 0.1318, 0.5476, 0.2317], ["Sc", 0.2751, 0.8364, 0.3408], ["O", 0.6282, 0.7573, 0.0757], ["O", 0.1133, 0.4731, 0.6049], ["Sc", 0.1069, 0.8313, 0.9722], ["O", 0.3935, 0.7622, 0.9576], ["Sc", 0.112, 0.0974, 0.8581], ["La", 0.4123, 0.4955, 0.6953], ["O", 0.2369, 0.5368, 0.8164], ["O", 0.6144, 0.3862, 0.7044], ["Sc", 0.4328, 0.0032, 0.5038], ["La", 0.8072, 0.4649, 0.2796], ["La", 0.7878, 0.878, 0.9647], ["O", 0.2585, 0.115, 0.9627], ["Sc", 0.4625, 0.7997, 0.1218], ["O", 0.5787, 0.9293, 0.5833], ["La", 0.3389, 0.2802, 0.38], ["La", 0.39, 0.9671, 0.8918], ["O", 0.9027, 0.5889, 0.6579], ["Sc", 0.8643, 0.1595, 0.7115], ["O", 0.2012, 0.9013, 0.8141], ["O", 0.5269, 0.3769, 0.3434], ["Sc", 0.1302, 0.3782, 0.8995], ["O", 0.9214, 0.6268, 0.4253], ["O", 0.0971, 0.1449, 0.2048], ["O", 0.9494, 0.5145, 0.1395], ["O", 0.1309, 0.7322, 0.3249], ["Sc", 0.4923, 0.0527, 0.2472], ["Sc", 0.4651, 0.5451, 0.3133], ["O", 0.3401, 0.0096, 0.3325], ["O", 0.4235, 0.9741, 0.0957], ["O", 0.0108, 0.4035, 0.3655], ["O", 0.0181, 0.2342, 0.923], ["O", 0.8157, 0.9658, 0.7652], ["Sc", 0.6904, 0.7618, 0.2579], ["O", 0.3978, 0.3014, 0.5862], ["O", 0.3057, 0.4554, 0.2959], ["Sc", 0.3009, 0.6002, 0.9737], ["La", 0.4125, 0.3485, 0.0643], ["O", 0.1756, 0.9126, 0.1236], ["O", 0.1218, 0.7373, 0.6328], ["O", 0.6348, 0.3699, 0.0059], ["O", 0.5898, 0.9083, 0.2686], ["O", 0.5947, 0.8982, 0.8558], ["O", 0.3307, 0.0333, 0.6469], ["O", 0.1433, 0.208, 0.4688], ["O", 0.9395, 0.0714, 0.4003], ["O", 0.8208, 0.0322, 0.0909], ["Sc", 0.5955, 0.285, 0.8466], ["O", 0.5431, 0.1184, 0.4118], ["La", 0.7396, 0.9761, 0.4398], ["La", 0.846, 0.224, 0.0374], ["O", 0.7668, 0.4555, 0.4877], ["Sc", 0.2625, 0.8448, 0.6465], ["O", 0.9947, 0.4896, 0.8698], ["Sc", 0.9985, 0.2304, 0.3241], ["O", 0.4407, 0.551, 0.0955], ["O", 0.0282, 0.0669, 0.6841], ["O", 0.4164, 0.3302, 0.8486], ["Sc", 0.793, 0.6874, 0.5451], ["O", 0.8343, 0.8501, 0.3035], ["O", 0.1482, 0.6609, 0.0321], ["Sc", 0.9745, 0.8846, 0.7364], ["O", 0.6559, 0.6796, 0.6778], ["O", 0.7328, 0.1286, 0.5992], ["O", 0.1526, 0.9059, 0.4796], ["O", 0.5171, 0.1256, 0.7898], ["Sc", 0.5208, 0.736, 0.5461], ["O", 0.4079, 0.7377, 0.7032], ["O", 0.7766, 0.6117, 0.9569], ["La", 0.9792, 0.9486, 0.2059], ["O", 0.4647, 0.5748, 0.4974], ["O", 0.1919, 0.2546, 0.7643], ["Sc", 0.1082, 0.3019, 0.6176], ["O", 0.8446, 0.2657, 0.2417], ["O", 0.8964, 0.8395, 0.5639], ["O", 0.7563, 0.2008, 0.8454], ["Sc", 0.0375, 0.7566, 0.4741], ["O", 0.6427, 0.5832, 0.2311], ["O", 0.9919, 0.7394, 0.8415], ["Sc", 0.0726, 0.0521, 0.5116], ["O", 0.3902, 0.7243, 0.2641]]}, "structure_after_r2scan": {"lattice_angstrom": [[10.875, -0.018, -0.075], [-0.018, 11.34, -0.232], [-0.075, -0.232, 11.43]], "sites_fractional": [["La", 0.6521, 0.2961, 0.52], ["O", 0.0278, 0.9959, 0.9838], ["O", 0.5029, 0.5689, 0.8733], ["Sc", 0.9606, 0.474, 0.518], ["La", 0.7837, 0.4891, 0.7755], ["Sc", 0.537, 0.7228, 0.809], ["Sc", 0.9523, 0.6195, 0.9994], ["Sc", 0.0756, 0.6146, 0.7344], ["O", 0.9465, 0.7873, 0.0768], ["O", 0.6479, 0.7228, 0.4296], ["O", 0.3469, 0.8428, 0.4969], ["Sc", 0.6121, 0.5671, 0.0365], ["O", 0.9577, 0.3076, 0.6233], ["Sc", 0.655, 0.011, 0.7271], ["O", 0.2139, 0.4278, 0.0261], ["Sc", 0.3621, 0.2036, 0.7314], ["Sc", 0.2609, 0.0646, 0.1486], ["O", 0.4046, 0.1882, 0.1932], ["La", 0.1365, 0.5359, 0.2197], ["Sc", 0.2607, 0.8356, 0.3296], ["O", 0.625, 0.7588, 0.0866], ["O", 0.1304, 0.4896, 0.5976], ["Sc", 0.1149, 0.8323, 0.9816], ["O", 0.3763, 0.767, 0.9541], ["Sc", 0.1219, 0.0846, 0.8695], ["La", 0.4077, 0.4988, 0.6801], ["O", 0.2314, 0.5309, 0.8069], ["O", 0.5989, 0.3819, 0.7011], ["Sc", 0.4263, 0.0043, 0.5027], ["La", 0.8006, 0.456, 0.2781], ["La", 0.786, 0.8639, 0.9657], ["O", 0.2718, 0.1182, 0.9757], ["Sc", 0.4474, 0.7793, 0.1199], ["O", 0.5737, 0.9277, 0.5828], ["La", 0.3584, 0.2771, 0.3772], ["La", 0.4072, 0.9694, 0.9064], ["O", 0.908, 0.5925, 0.6563], ["Sc", 0.8911, 0.178, 0.7255], ["O", 0.2035, 0.9135, 0.8294], ["O", 0.5518, 0.3853, 0.36], ["Sc", 0.1267, 0.3794, 0.881], ["O", 0.907, 0.6158, 0.4196], ["O", 0.1061, 0.1441, 0.2054], ["O", 0.9366, 0.5179, 0.1339], ["O", 0.1368, 0.7031, 0.3348], ["Sc", 0.5099, 0.0466, 0.253], ["Sc", 0.4729, 0.5479, 0.3156], ["O", 0.3466, 0.0103, 0.3313], ["O", 0.4382, 0.962, 0.106], ["O", 0.0196, 0.4054, 0.3599], ["O", 0.0111, 0.2287, 0.8949], ["O", 0.8262, 0.9863, 0.7967], ["Sc", 0.6973, 0.7586, 0.2633], ["O", 0.3553, 0.3064, 0.5925], ["O", 0.3238, 0.4381, 0.2699], ["Sc", 0.3087, 0.5957, 0.9591], ["La", 0.4008, 0.3458, 0.07], ["O", 0.1934, 0.8951, 0.1531], ["O", 0.1008, 0.77, 0.6255], ["O", 0.6163, 0.3824, 0.0127], ["O", 0.6189, 0.9173, 0.2954], ["O", 0.5991, 0.8874, 0.8452], ["O", 0.323, 0.0368, 0.6457], ["O", 0.1522, 0.2087, 0.459], ["O", 0.9271, 0.0929, 0.4055], ["O", 0.7974, 0.0193, 0.0975], ["Sc", 0.5916, 0.2955, 0.8513], ["O", 0.5398, 0.1287, 0.4236], ["La", 0.7481, 0.9699, 0.4546], ["La", 0.86, 0.1944, 0.0314], ["O", 0.771, 0.459, 0.5072], ["Sc", 0.2593, 0.8559, 0.6593], ["O", 0.9916, 0.4988, 0.8585], ["Sc", 0.0056, 0.232, 0.3223], ["O", 0.4313, 0.5704, 0.0955], ["O", 0.0305, 0.0441, 0.6809], ["O", 0.4074, 0.3266, 0.856], ["Sc", 0.7705, 0.6588, 0.5426], ["O", 0.8606, 0.8318, 0.326], ["O", 0.1464, 0.659, 0.0248], ["Sc", 0.9615, 0.876, 0.7163], ["O", 0.6318, 0.6602, 0.6674], ["O", 0.7469, 0.1254, 0.6174], ["O", 0.1057, 0.9196, 0.4136], ["O", 0.5303, 0.1263, 0.799], ["Sc", 0.4984, 0.7386, 0.536], ["O", 0.3954, 0.7428, 0.6993], ["O", 0.7666, 0.619, 0.9372], ["La", 0.9802, 0.9525, 0.2095], ["O", 0.4365, 0.5785, 0.4905], ["O", 0.1875, 0.2469, 0.7571], ["Sc", 0.1474, 0.3166, 0.6039], ["O", 0.8542, 0.2642, 0.224], ["O", 0.8615, 0.8279, 0.5718], ["O", 0.7758, 0.2644, 0.8398], ["Sc", 0.0058, 0.765, 0.4427], ["O", 0.6458, 0.5799, 0.2218], ["O", 0.992, 0.7571, 0.8449], ["Sc", 0.0719, 0.0606, 0.5077], ["O", 0.4038, 0.7286, 0.2791]]}, "run_times": ["r²SCAN and HSE06 on the channel in our DFT code, 2 runs (3 to 12 atoms): 22 to 28 s each on 16 vCPUs (AMD EPYC, Intel Xeon).", "melt, quench and vibrations of the glass with PET-MAD, 6 runs (100 atoms): 1,862 to 2,457 s each on 4 vCPUs (AMD EPYC).", "r²SCAN relaxation of the glass in our DFT code, 6 runs (100 atoms): 125 to 607 s each on 16 vCPUs (AMD EPYC, Intel Xeon).", "levels of the glass in our DFT code, once with HSE06 and twice with dielectric-dependent PBE0, 6 runs (100 atoms): 281 to 528 s each on 16 vCPUs (AMD EPYC).", "melt and quench of the film with PET-MAD, 16 runs (122 atoms): 1,379 to 2,052 s each on 4 vCPUs (AMD EPYC, Intel Xeon).", "relaxation of the sheet on the film with PET-MAD and D3, 16 runs (158 atoms): 393 to 631 s each on 4 vCPUs (AMD EPYC).", "r²SCAN+rVV10 relaxation of the stack in our DFT code, 16 runs (158 atoms): 63 to 123 s each on 16 vCPUs (AMD EPYC, Intel Xeon)."]}